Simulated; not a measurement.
{"material": "Hf0.5Zr0.5O2 with Ba on 3.12% of the cation sites and compensating vacancies on 1.56% of the O sites, as a (111) film at 0% biaxial strain", "series": ["Hf0.5Zr0.5O2 with 1 X on cation sites and 1 anion vacancy, in a cell of 32 formula units, as a (111) film at 0% strain: the element X changes", "Fluorite oxides with 1 Ba on cation sites and 1 anion vacancy, in a cell of 32 formula units, as a (111) film at 0% strain: the host changes", "Hf0.5Zr0.5O2 with n Ba on cation sites and n anion vacancies, in a cell of 32 formula units, as a (111) film at 0% strain: the number n changes", "Hf0.5Zr0.5O2 with 1 Ba on cation sites and 1 anion vacancy, in a cell of 32 formula units, as a (111) film: the strain changes"], "method": "Plane-wave PAW DFT in our DFT code, with static nuclei, in a neutral periodic cell of 32 formula units, Zr16Hf15BaO63. Structures were searched with the learned potential PET-MAD, which also proposed the steps, and relaxed on r²SCAN+rVV10's forces at the k-point (¼, ¼, ¼). Values in r²SCAN, PBEsol and LDA are each relaxed again in that functional, on its own lattice, and HSE06's are single points on the r²SCAN+rVV10 structures. Energies, gaps and charges are taken on four k-points that include Γ, after a search for lower electronic states, which also tries spin in the main method, and in the others if the gap is narrow. A gap is between the last filled and the first empty level there, a defect's included. The smooth cutoff is centred at 570 eV, or 510 eV in HSE06. The film is a bulk cell with no surfaces, whose plane is held at this strain from the same composition's stress-free polar phase (positive is tensile). It can stretch and shear out of that plane. The polar phase's long axis is a, its polar and spacer layers alternate along b, and its polar axis is c. Space groups are those of the pure oxides. Each phase was tested for a plateau by relaxing its atoms further, towards 0.001 eV/Å, and then its cell if they moved, and any fall of over 0.5 meV per formula unit was kept. The cations are in one fixed quasi-random arrangement. Coordinations are Hoppe's effective ones, with their weighted bond lengths. PET-MAD tried each compensating vacancy or guest anion on each site in turn, separately in each stress-free phase. The search for the tetragonal phase leans against forms in which Hf and Zr lose their eighth bond, and of two searches for a sevenfold phase, one that keeps it whole is preferred to one that half collapses. Each rival phase is clamped to the same plane, in the lowest of the orientations that fit it best. The polar phase has the film's named orientation, and is listed again in its own lowest one, which is the fair match for its rivals. Lattices are in the first one's axes. The orientations that are tried follow the pure phase's shape and symmetry, so with dopants or vacancies an untried one can lie lower. For the monoclinic phase, a second search over more orientations found a form that is 10.4 meV per formula unit lower in r²SCAN+rVV10. Each other functional tried both forms, and has its lower one, which is the second search's in PBEsol and LDA. For the other phases the other methods keep the main one's orientations, which needn't be their lowest, as the functionals differ in how far they favour a denser one. A phase that wasn't found may last in an orientation that fits less well. Two cells' levels are lined up by the mean electrostatic potential at their O atoms. There is no vibrational, surface or interface energy.", "known_errors": ["The checks against measurements give mean differences, for r²SCAN+rVV10 unless another method is named. Our marks were set beforehand. A value's is in brackets, and changes between compositions or stresses have to be within 50% of their size, with 80% going the right way.", "The polar phase's lattice constants, against measured ones of HfO2 with Ce, Y or Zr and of ZrO2: 0.6% off on 16 values (mark 1%). This met our marks.", "The HSE06 gap, against a film of Hf0.5Zr0.5O2: 6% too high on 1 value (mark 10%). This met our marks.", "The tetragonal phase's energy over the monoclinic's at 0 K, against the heats of that change in hot HfO2 and ZrO2: 28% too high on 2 values (mark 30%); the change is 98% off. This missed our marks.", "Whether the dopants with which one lab found a high remanent polarisation (Y, La, Sr, Ba, Nd, Sm and Er) favour polar over monoclinic HfO2, at 6.25%, more than those with a low one (Al, Ga, In, Mg, Co and Ni): 42 of 42 pairs go the right way. This met our marks. The order within either group wasn't tested.", "Which way HfO2's phases move with more Y, Sr, Ba, Mg or Ce, against experiment: 5 of 6 go the right way. This met our marks. The wrong one is Mg's.", "Other dopants weren't checked, nor the effects of vacancies or strain.", "VASP's r²SCAN+rVV10 differs by 6% on 23 energies (of 36 meV per formula unit on average).", "In undoped crystals, on 33 energies (of 47 meV per formula unit on average), the differences from the RPA are 6% for r²SCAN+rVV10, 33% for r²SCAN, 13% for PBEsol, 35% for LDA and 50% for HSE06.", "A doped cell's stress-free phases are searched twice, the second time harder. So a lower form may remain.", "Another quasi-random arrangement of the dopants changed 84 energies between phases by 24% on average, and 28 meV per formula unit at most."], "doubts": ["Some of these results are doubtful; see the notes after them."], "energy_over_the_polar_phase_meV_per_formula_unit": {"monoclinic (P2₁/c)": {"r²SCAN+rVV10": 59.7, "r²SCAN": 50.0, "PBEsol": 54.5, "LDA": 59.0, "HSE06": 35.3, "methods_agree_on_the_sign": "yes"}, "antipolar orthorhombic (Pbca)": {"r²SCAN+rVV10": -16.2, "r²SCAN": -13.6, "PBEsol": -13.6, "LDA": -14.6, "HSE06": -12.8, "methods_agree_on_the_sign": "yes"}, "tetragonal (P4₂/nmc)": {"methods_agree_on_the_sign": "yes"}, "best-oriented polar": {"r²SCAN+rVV10": 0.0, "r²SCAN": 0.0, "PBEsol": 0.0, "LDA": 0.0, "HSE06": 0.0, "methods_agree_on_the_sign": "too close to tell"}}, "lowest_of_these": {"r²SCAN+rVV10": "antipolar", "r²SCAN": "antipolar", "PBEsol": "antipolar", "LDA": "antipolar", "HSE06": "antipolar"}, "changes": {"from": "Hf0.5Zr0.5O2 with Ba on 3.12% of the cation sites and compensating vacancies on 1.56% of the O sites, stress-free", "the monoclinic (P2₁/c) phase's energy over that of the polar phase in the film's named orientation, in meV per formula unit": {"r²SCAN+rVV10": 82.9, "r²SCAN": 88.6, "PBEsol": 93.7, "LDA": 86.3, "HSE06": 83.2, "methods_agree_on_the_sign": "yes"}, "the antipolar orthorhombic (Pbca) phase's energy over that of the polar phase in the film's named orientation, in meV per formula unit": {"r²SCAN+rVV10": 0.9, "r²SCAN": 0.9, "PBEsol": 0.7, "LDA": 0.8, "HSE06": -0.5, "methods_agree_on_the_sign": "too close to tell"}, "the tetragonal (P4₂/nmc) phase's energy over that of the polar phase in the film's named orientation, in meV per formula unit": {"methods_agree_on_the_sign": "yes", "note": "In the other case the tetragonal cell has lost many of its eighth bonds."}, "the polar phase's gap, in eV": {"r²SCAN+rVV10": 0.0, "r²SCAN": -0.01, "PBEsol": 0.0, "LDA": 0.0, "HSE06": 0.0, "methods_agree_on_the_sign": "too close to tell"}, "the polar phase's last filled and first empty levels, in eV": {"HSE06": [0.0, 0.0]}}, "phases": {"polar orthorhombic (Pca2₁)": {"search": "PET-MAD relaxed 17 starts, of which 17 kept this phase, and r²SCAN+rVV10 refined 1.", "r²SCAN+rVV10": {"a_b_c_A": [5.271, 5.044, 5.086], "volume_per_cation_site_A3": 33.8, "by_element": {"Ba": {"coordination": 7.0, "bond_A": 2.596, "bader_charge_e": 1.53}, "Hf": {"coordination": 6.7, "bond_A": 2.129, "bader_charge_e": 2.73}, "Zr": {"coordination": 6.6, "bond_A": 2.143, "bader_charge_e": 2.68}, "O": {"coordination": 3.3, "bond_A": 2.136, "bader_charge_e": -1.35}}, "mean_anion_shifts_from_fluorite_A": {"tetragonal_along_a": 0.353, "polar_along_c": 0.29, "antipolar_along_c": 0.287}, "mean_stress_in_the_plane_GPa": -0.2, "rms_shift_from_the_pure_phase_A": 0.13}, "r²SCAN": {"a_b_c_A": [5.286, 5.057, 5.103]}, "PBEsol": {"a_b_c_A": [5.261, 5.04, 5.08]}, "LDA": {"a_b_c_A": [5.216, 5.002, 5.036]}, "gap_eV": {"r²SCAN+rVV10": 4.32, "r²SCAN": 4.32, "PBEsol": 3.79, "LDA": 3.79, "HSE06": 5.4}, "lowest_sites_found": [{"what": "anion vacancy", "bonded_sites": ["Ba", "Hf", "Zr"], "nearest_dopant_A": 2.0}]}, "monoclinic (P2₁/c)": {"search": "PET-MAD relaxed 30 starts, of which 23 kept this phase, and r²SCAN+rVV10 refined 8.", "r²SCAN+rVV10": {"a_b_c_A": [5.082, 5.285, 4.928], "angles_deg": [89.0, 94.1, 89.4], "volume_per_cation_site_A3": 32.99, "by_element": {"Ba": {"coordination": 6.5, "bond_A": 2.581, "bader_charge_e": 1.51}, "Hf": {"coordination": 6.6, "bond_A": 2.112, "bader_charge_e": 2.71}, "Zr": {"coordination": 6.5, "bond_A": 2.125, "bader_charge_e": 2.67}, "O": {"coordination": 3.3, "bond_A": 2.116, "bader_charge_e": -1.35}}, "mean_stress_in_the_plane_GPa": -8.1}, "r²SCAN": {"a_b_c_A": [5.117, 5.415, 5.216], "angles_deg": [85.0, 90.7, 87.9]}, "PBEsol": {"a_b_c_A": [5.075, 5.281, 4.917], "angles_deg": [89.1, 94.1, 89.4]}, "LDA": {"a_b_c_A": [5.023, 5.242, 4.879], "angles_deg": [89.0, 94.2, 89.5]}, "gap_eV": {"r²SCAN+rVV10": 4.26, "r²SCAN": 4.13, "PBEsol": 3.76, "LDA": 3.74, "HSE06": 5.18}, "last_filled_and_first_empty_levels'_shifts_from_the_polar_phase_eV": {"HSE06": [0.07, -0.15]}, "lowest_sites_found": [{"what": "anion vacancy", "bonded_sites": ["Ba", "Hf", "Zr"], "nearest_dopant_A": 2.1}]}, "antipolar orthorhombic (Pbca)": {"search": "PET-MAD relaxed 19 starts, of which 19 kept this phase, and r²SCAN+rVV10 refined 2.", "r²SCAN+rVV10": {"a_b_c_A": [5.268, 5.031, 5.101], "angles_deg": [90.0, 89.9, 90.2], "volume_per_cation_site_A3": 33.8, "by_element": {"Ba": {"coordination": 7.3, "bond_A": 2.624, "bader_charge_e": 1.54}, "Hf": {"coordination": 6.7, "bond_A": 2.131, "bader_charge_e": 2.73}, "Zr": {"coordination": 6.7, "bond_A": 2.149, "bader_charge_e": 2.68}, "O": {"coordination": 3.3, "bond_A": 2.139, "bader_charge_e": -1.35}}, "mean_stress_in_the_plane_GPa": 1.3}, "r²SCAN": {"a_b_c_A": [5.28, 5.046, 5.115], "angles_deg": [90.0, 90.0, 90.2]}, "PBEsol": {"a_b_c_A": [5.26, 5.026, 5.093], "angles_deg": [90.0, 89.9, 90.2]}, "LDA": {"a_b_c_A": [5.217, 4.985, 5.051], "angles_deg": [90.0, 89.9, 90.2]}, "gap_eV": {"r²SCAN+rVV10": 4.4, "r²SCAN": 4.4, "PBEsol": 3.88, "LDA": 3.89, "HSE06": 5.54}, "last_filled_and_first_empty_levels'_shifts_from_the_polar_phase_eV": {"HSE06": [-0.09, 0.04]}, "lowest_sites_found": [{"what": "anion vacancy", "bonded_sites": ["Ba", "Hf", "Hf"], "nearest_dopant_A": 2.0}]}, "tetragonal (P4₂/nmc)": {"search": "PET-MAD relaxed 19 starts, of which 19 kept this phase, and r²SCAN+rVV10 refined 3.", "r²SCAN+rVV10": {"a_b_c_A": [5.154, 5.107, 5.134], "angles_deg": [88.8, 90.8, 90.6], "volume_per_cation_site_A3": 33.77, "by_element": {"Ba": {"coordination": 8.4, "bond_A": 2.625, "bader_charge_e": 1.55}, "Hf": {"coordination": 6.6, "bond_A": 2.131, "bader_charge_e": 2.73}, "Zr": {"coordination": 6.9, "bond_A": 2.162, "bader_charge_e": 2.7}, "O": {"coordination": 3.4, "bond_A": 2.15, "bader_charge_e": -1.36}}, "mean_stress_in_the_plane_GPa": 0.8, "rms_shift_from_the_pure_phase_A": 0.35, "share_of_Hf_and_Zr_with_eight_bonds_of_those_that_vacancies_allow": 0.52}, "r²SCAN": {"a_b_c_A": [5.182, 5.124, 5.153], "angles_deg": [88.7, 90.7, 90.4]}, "PBEsol": {"a_b_c_A": [5.144, 5.126], "angles_deg": [88.8, 90.9, 90.6]}, "LDA": {"a_b_c_A": [5.058, 5.077], "angles_deg": [88.9, 90.9, 90.7]}, "gap_eV": {"r²SCAN+rVV10": 4.41, "r²SCAN": 4.34, "PBEsol": 3.91, "LDA": 3.91, "HSE06": 5.56}, "last_filled_and_first_empty_levels'_shifts_from_the_polar_phase_eV": {"HSE06": [-0.03, 0.13]}, "lowest_sites_found": [{"what": "anion vacancy", "bonded_sites": ["Ba", "Hf", "Hf", "Hf"], "nearest_dopant_A": 2.1}]}, "best-oriented polar": {"search": "PET-MAD relaxed 20 starts, of which 20 kept this phase, and r²SCAN+rVV10 refined 2.", "r²SCAN+rVV10": {"a_b_c_A": [5.27, 5.044, 5.086], "volume_per_cation_site_A3": 33.8, "by_element": {"Ba": {"coordination": 7.0, "bond_A": 2.596, "bader_charge_e": 1.53}, "Hf": {"coordination": 6.7, "bond_A": 2.129, "bader_charge_e": 2.73}, "Zr": {"coordination": 6.6, "bond_A": 2.143, "bader_charge_e": 2.68}, "O": {"coordination": 3.3, "bond_A": 2.136, "bader_charge_e": -1.35}}, "mean_stress_in_the_plane_GPa": -0.2}, "r²SCAN": {"a_b_c_A": [5.286, 5.057, 5.103]}, "PBEsol": {"a_b_c_A": [5.261, 5.04, 5.08]}, "LDA": {"a_b_c_A": [5.216, 5.002, 5.036]}, "gap_eV": {"r²SCAN+rVV10": 4.32, "r²SCAN": 4.32, "PBEsol": 3.79, "LDA": 3.79, "HSE06": 5.4}, "last_filled_and_first_empty_levels'_shifts_from_the_polar_phase_eV": {"HSE06": [0.0, 0.0]}}, "non-polar orthorhombic (Pbcn)": {"not_found": "It wasn't found without stress, so it wasn't tried as a film."}}, "r²SCAN+rVV10_structure_of_the_polar_phase": {"cell_A": [[10.541, 0.003, -0.009], [-0.003, 10.088, -0.009], [-0.003, 0.003, 10.172]], "fractional_positions": {"Ba": "0.9918 0.9674 0.9887", "Hf": "0.0198 0.0113 0.4987; 0.9857 0.2438 0.7500; 0.0190 0.5043 0.4980; 0.9845 0.7391 0.2611; 0.2673 0.2421 0.4993; 0.2721 0.7446 0.5022; 0.4822 0.2436 0.2496; 0.4848 0.2431 0.7504; 0.5118 0.5060 0.0018; 0.5177 0.5087 0.5026; 0.4832 0.7427 0.2533; 0.7356 0.0151 0.7458; 0.7646 0.2462 0.0008; 0.7702 0.2422 0.4989; 0.7467 0.7369 0.0133", "Zr": "0.9873 0.2401 0.2453; 0.0155 0.5175 0.0016; 0.9903 0.7348 0.7292; 0.2332 0.0113 0.2521; 0.2373 0.0130 0.7486; 0.2604 0.2395 0.9981; 0.2352 0.5111 0.2492; 0.2367 0.5078 0.7517; 0.2727 0.7439 0.0004; 0.5163 0.0129 0.0006; 0.5183 0.0129 0.4987; 0.4881 0.7434 0.7503; 0.7361 0.0153 0.2468; 0.7343 0.5061 0.2550; 0.7369 0.5080 0.7542; 0.7643 0.7452 0.5035", "O": "0.1357 0.1475 0.1291; 0.1194 0.1486 0.3770; 0.1329 0.1473 0.6211; 0.1249 0.1604 0.8666; 0.0661 0.4163 0.1796; 0.1846 0.4103 0.4305; 0.0678 0.4137 0.6790; 0.1850 0.4202 0.9351; 0.1316 0.6554 0.1262; 0.1187 0.6445 0.3779; 0.1378 0.6447 0.6218; 0.1127 0.6558 0.8739; 0.0699 0.9093 0.2234; 0.1918 0.9174 0.4502; 0.0638 0.9155 0.6928; 0.2095 0.9090 0.9245; 0.3850 0.1076 0.1236; 0.3692 0.1092 0.3750; 0.3863 0.1100 0.6241; 0.3706 0.1079 0.8734; 0.3174 0.3424 0.1824; 0.4346 0.3428 0.4312; 0.3178 0.3420 0.6795; 0.4324 0.3422 0.9276; 0.3848 0.6058 0.1273; 0.3682 0.6082 0.3764; 0.3870 0.6068 0.6252; 0.3680 0.6076 0.8755; 0.3219 0.8425 0.1826; 0.4375 0.8426 0.4302; 0.3218 0.8406 0.6807; 0.4510 0.8374 0.9343; 0.6298 0.1496 0.1236; 0.6195 0.1481 0.3730; 0.6352 0.1500 0.6236; 0.6143 0.1442 0.8741; 0.5660 0.4095 0.1800; 0.6832 0.4101 0.4326; 0.5689 0.4131 0.6839; 0.6829 0.4156 0.9333; 0.6273 0.6424 0.1330; 0.6152 0.6466 0.3806; 0.6375 0.6448 0.6310; 0.6144 0.6430 0.8814; 0.5748 0.9063 0.1770; 0.6876 0.9134 0.4300; 0.5708 0.9131 0.6802; 0.7098 0.9142 0.9307; 0.8718 0.1191 0.1285; 0.8717 0.1043 0.3757; 0.8859 0.1071 0.6223; 0.8544 0.1307 0.8627; 0.8192 0.3485 0.1768; 0.9331 0.3420 0.4266; 0.8176 0.3448 0.6734; 0.9280 0.3599 0.9203; 0.8783 0.6105 0.1257; 0.8663 0.6075 0.3778; 0.8849 0.6005 0.6240; 0.8687 0.6483 0.8792; 0.8264 0.8464 0.1728; 0.9383 0.8343 0.4460; 0.8212 0.8439 0.6853"}}, "notes_on_the_results": {"doubts": ["The cell that is listed as tetragonal is so only on average. It has distorted with the cell's own period, and only 52% of the Hf and Zr that could have eight bonds keep them. An undistorted tetragonal phase would lie higher."]}, "run_times": ["one phase's search with PET-MAD, and its r²SCAN+rVV10 relaxations in our DFT code, 5 runs (95 atoms): 437 to 1,236 s each on 4 vCPUs (AMD EPYC).", "one phase's search with PET-MAD, and its r²SCAN+rVV10 relaxations in our DFT code, 5 runs (95 atoms): 582 to 2,456 s each on 8 vCPUs (AMD EPYC).", "tighter r²SCAN+rVV10 relaxations of the phases in our DFT code, 7 runs (95 atoms): 42 to 114 s each on 8 vCPUs (AMD EPYC, AMD EPYC 9755, Intel Xeon).", "one phase's r²SCAN+rVV10 relaxations in our DFT code as a clamped film, with starts and steps from PET-MAD, 6 runs (95 atoms): 221 to 735 s each on 8 vCPUs (AMD EPYC, AMD EPYC 9755, Intel Xeon).", "r²SCAN+rVV10 single points in our DFT code, with a search for lower electronic states and Bader charges (95 atoms): 1,459 s on 8 vCPUs (AMD EPYC).", "the phases, bands and saddle relaxed again in r²SCAN, in our DFT code, with steps from PET-MAD, 2 runs (95 atoms): 84 to 2,007 s each on 8 vCPUs (AMD EPYC, AMD EPYC 9755).", "tighter r²SCAN relaxations of the phases in our DFT code, 2 runs (95 atoms): 55 to 397 s each on 8 vCPUs (AMD EPYC, AMD EPYC 9755).", "r²SCAN single points in our DFT code, with a search for lower electronic states (95 atoms): 845 s on 8 vCPUs (AMD EPYC 9755).", "the phases, bands and saddle relaxed again in PBEsol, in our DFT code, with steps from PET-MAD, 2 runs (95 atoms): 61 to 1,490 s each on 8 vCPUs (AMD EPYC, AMD EPYC 9755).", "tighter PBEsol relaxations of the phases in our DFT code, 2 runs (95 atoms): 70 to 223 s each on 8 vCPUs (AMD EPYC 9755).", "PBEsol single points in our DFT code, with a search for lower electronic states (95 atoms): 208 s on 8 vCPUs (AMD EPYC 9755).", "the phases, bands and saddle relaxed again in LDA, in our DFT code, with steps from PET-MAD, 2 runs (95 atoms): 109 to 1,703 s each on 8 vCPUs (AMD EPYC 9755, Intel Xeon).", "tighter LDA relaxations of the phases in our DFT code, 2 runs (95 atoms): 62 to 249 s each on 8 vCPUs (AMD EPYC 9755).", "LDA single points in our DFT code, with a search for lower electronic states (95 atoms): 215 s on 8 vCPUs (AMD EPYC 9755).", "HSE06 single points in our DFT code, with a search for lower electronic states, 2 runs (95 atoms): 73 to 74 s each on one H100."]}